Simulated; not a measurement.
{"formula": "Rb4Re6S13", "space_group": "C2/c", "property": "refractive index and optical absorption", "method": {"name": "r²SCAN+rVV10 by independent particles, moved to HSE06's gap, without excitons, local fields, phonons or spin–orbit coupling", "program": "dft", "known_error": "In our tests on 54 crystals with direct gaps over 1.2 eV, it missed the refractive index measured below the gap by 3% on average, while Abbe numbers were about a quarter too high, and absorption near the edge was often only half the measured."}, "notes": ["If p, d or f levels of Re form a band edge, spin–orbit coupling mixes them, which can brighten a weak or forbidden transition, though not one that parity forbids, and can shrink the spread between polarisations.", "The onsets share the error of HSE06's gap. In our tests on 150 semiconductors to which it gave 1 to 4 eV, HSE06 missed the measured gap by 0.3 eV on average, and was up to about 1 eV too narrow in ionic ones.", "Coordinates of k are in the reciprocal axes of the conventional cell.", "The remaining notes are on the crystal's structure and ground state.", "The gap in r²SCAN+rVV10 is typically 20 to 30% too narrow, by our tests."], "caution": "Some of these results are doubtful; see the notes after them.", "structure": {"cell": {"a": 9.69, "b": 16.722, "c": 13.952, "beta": 99.53}, "sites": [["Rb", "8f", 0.227, 0.0289, 0.3379], ["Rb", "8f", 0.2354, 0.3617, 0.3833], ["Re", "8f", 0.1211, 0.2213, 0.0761], ["Re", "8f", 0.1355, 0.2097, 0.8912], ["Re", "8f", 0.1659, 0.3489, 0.9791], ["S", "4e", 0, 0.8582, 0.25], ["S", "8f", 0.052, 0.1911, 0.3224], ["S", "8f", 0.0541, 0.2794, 0.5496], ["S", "8f", 0.061, 0.4834, 0.9465], ["S", "8f", 0.0993, 0.0954, 0.991], ["S", "8f", 0.1535, 0.3505, 0.1494], ["S", "8f", 0.1848, 0.3312, 0.811]], "relaxed_in": "r²SCAN+rVV10", "starting_structure": "a calculated one from the Materials Project"}, "values": {"refractive_index_at_long_wavelengths": 2.64, "electronic_permittivity": 6.96, "refractive_index_at_589_nm": 2.92, "refractive_index_at_589_nm_by_polarisation": {"along b": 2.85, "nearly perpendicular to the bc plane": 2.88, "at 5° from c": 3.02}, "birefringence_at_long_wavelengths": 0.107, "birefringence_at_589_nm": 0.175, "abbe_number": null, "onset_of_direct_absorption_at_1_per_μm_eV": 2.38, "onset_above_band_gap_eV": 0.2, "onset_of_direct_absorption_at_10_per_μm_eV": 2.87, "direct_absorption_at_589_nm_per_μm": 0, "efficiency_of_an_ideal_solar_cell_0.5_μm_thick_by_direct_absorption_percent": 13.7}, "ground_state": {"method": "r²SCAN+rVV10", "program": "dft", "energy_above_hull_meV_per_atom": 4, "magnetic_order": "none"}, "notes_on_the_results": {"notes": ["Every transition is moved up by 0.65 eV, which makes the least direct gap 2.28 eV, as in HSE06. The band gap in HSE06 is 2.18 eV, and without phonons nothing is absorbed between the two.", "The transition across r²SCAN+rVV10's least direct gap, at the zone-boundary point k = (0, 1, 0), is weak: its Kane energy 2|p|²/m is 0.10 eV, as a mean over polarisations. The first transition at that point whose mean Kane energy is 1 eV or more lies 1.33 eV higher.", "Some polarisation reaches 1 per μm at 2.33 eV, and at 2.50 eV all of them do, a spread of 0.17 eV. The first polarisation lies at 29° from c and the last at 44° from a, 85° apart.", "Up to 9 eV, the mean ε₂, smoothed by 0.1 eV, has peaks of 8.6 at 4.0 eV, 8.5 at 5.5 eV and 7.6 at 6.9 eV.", "The mean index rises by 0.3769 from 656 to 486 nm, for an Abbe number of 5.1, which doesn't count, since the crystal absorbs at or near those wavelengths.", "Sunlight (AM1.5G) offers 10.9 mA/cm² above the band gap of 2.18 eV, of which a film 500 nm thick on a mirror, with no reflection at its front, absorbs 7.9 by direct transitions. With only the radiative loss of a perfect absorber with that gap, a film's efficiency would be 13.7%.", "Spin–orbit coupling, which is left out, narrows the least direct gap by 0.07 eV, and may move the onsets by as much."]}, "run_times": {"this_property": ["HSE06 single point with band energies (46 atoms, 9 k-points, bands at 7 k-points): 65 s on 32 vCPUs (AMD EPYC).", "r²SCAN+rVV10 single point with independent-particle optics (46 atoms, 18 k-points, 467 bands, k·p interpolation between the k-points): 1.7 min on 16 vCPUs (AMD EPYC).", "r²SCAN+rVV10 single point with independent-particle optics (46 atoms, 18 k-points, 1 k-point for the optics, 138 empty bands): 67 s on 16 vCPUs (AMD EPYC).", "Together these used 80 vCPU-minutes."]}}